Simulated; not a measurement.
{"series": "Core levels of the products of the adsorption of the compounds MMe3 on α-cristobalite SiO₂(101) with 4.9 Cl per nm²", "what_changes": "the central atom M", "about": "These values are gathered from the members' own records, and the series may have further members that aren't given here. A pair of members is compared in the methods that have both. The methods disagree on it if two put it in opposite orders, each by more than any stated margin, and it's otherwise too close to tell if one is within that margin. Signs are counted likewise. A percentage is null where the mean size is within the margin. Agreement between methods doesn't show that they're right.", "quantities": [{"quantity": "shift of the named atom's line from the free molecule's, in eV", "methods_and_checks": ["Plane-wave PAW DFT in VASP 6.6.1, as the difference of total energies with and without a core hole, corrected on a surface for the hole's periodic images. Each functional takes the same structure, which r²SCAN+rVV10 in our DFT code relaxed, mostly from a learned potential's proposal. Each element's binding energies are tied to one measured line, so the functionals' agreement on their size shows little, and it's their changes between members that test them. The runs have a frozen core, and on our test molecules r²SCAN's 2p shifts of Al, Si, P and S were on average 6 to 7% larger than all-electron PySCF's, by up to 0.6 eV, and some metals' were off by as large a share or more. A small shift whose initial- and final-state parts nearly cancel can be off by a larger one. A member with unlike atoms of an element gives the sort that its note names. Unless the quantity names an element, that atom can be of another element from one member to the next, as the one that binds comes first. Outside metals each face has its own zero, its vacuum level, so a change of binding energy between faces includes that of their potentials, and spectra wouldn't show it as it stands. Members can differ in their site and coverage, and their own records have the known errors."], "members": [{"member": "AlMe3", "note": "2p3/2 of Al in C2H6Al, bonded to 2 C, and to Cl of the surface; counted from free AlMe3's Al bonded to 3 C; its sort is unchecked against measurements", "r²SCAN": 0.03, "HSE06": 0.04, "PBEsol": -0.11}, {"member": "GaMe3", "note": "2p3/2 of Ga in C2H6Ga, bonded to 2 C, and to Cl of the surface; counted from free GaMe3's Ga bonded to 3 C; its sort is unchecked against measurements", "r²SCAN": 0.3, "HSE06": 0.33, "PBEsol": 0.18}], "agreement": {"margin": 0.1, "all methods": {"on_each_member's_sign": {"agree": 1, "disagree": 0, "too_close_to_tell": 1}, "on_each_pair's_order": {"agree": 1, "disagree": 0}}, "HSE06 against r²SCAN": {"on_each_member's_sign": {"agree": 1, "disagree": 0, "too_close_to_tell": 1}, "on_each_pair's_order": {"agree": 1, "disagree": 0}, "mean_difference": 0.02, "mean_absolute_difference_as_percent_of_the_mean_size": 12.1, "mean_absolute_difference_in_changes_between_members_as_percent_of_their_mean_size": 7.4}, "PBEsol against r²SCAN": {"on_each_member's_sign": {"agree": 1, "disagree": 0, "too_close_to_tell": 1}, "on_each_pair's_order": {"agree": 1, "disagree": 0}, "mean_difference": -0.13, "mean_absolute_difference_as_percent_of_the_mean_size": 78.8, "mean_absolute_difference_in_changes_between_members_as_percent_of_their_mean_size": 7.4}}}, {"quantity": "C 1s binding energy from the clean face's vacuum level, in eV", "methods_and_checks": ["Plane-wave PAW DFT in VASP 6.6.1, as the difference of total energies with and without a core hole, corrected on a surface for the hole's periodic images. Each functional takes the same structure, which r²SCAN+rVV10 in our DFT code relaxed, mostly from a learned potential's proposal. Each element's binding energies are tied to one measured line, so the functionals' agreement on their size shows little, and it's their changes between members that test them. The runs have a frozen core, and on our test molecules r²SCAN's 2p shifts of Al, Si, P and S were on average 6 to 7% larger than all-electron PySCF's, by up to 0.6 eV, and some metals' were off by as large a share or more. A small shift whose initial- and final-state parts nearly cancel can be off by a larger one. A member with unlike atoms of an element gives the sort that its note names. Unless the quantity names an element, that atom can be of another element from one member to the next, as the one that binds comes first. Outside metals each face has its own zero, its vacuum level, so a change of binding energy between faces includes that of their potentials, and spectra wouldn't show it as it stands. Members can differ in their site and coverage, and their own records have the known errors."], "members": [{"member": "AlMe3", "note": "1s of C in CH3, bonded to 3 H, and to Si of the surface; its sort is unchecked against measurements", "r²SCAN": 289.68, "HSE06": 289.71, "PBEsol": 289.68}, {"member": "GaMe3", "note": "1s of C in CH3, bonded to 3 H, and to Si of the surface; its sort is unchecked against measurements", "r²SCAN": 289.63, "HSE06": 289.67, "PBEsol": 289.63}], "agreement": {"margin": 0.1, "all methods": {"on_each_member's_sign": {"agree": 2, "disagree": 0}, "on_each_pair's_order": {"agree": 0, "disagree": 0, "too_close_to_tell": 1}}, "HSE06 against r²SCAN": {"on_each_member's_sign": {"agree": 2, "disagree": 0}, "on_each_pair's_order": {"agree": 0, "disagree": 0, "too_close_to_tell": 1}, "mean_difference": 0.035, "mean_absolute_difference_as_percent_of_the_mean_size": 0.0, "mean_absolute_difference_in_changes_between_members_as_percent_of_their_mean_size": null}, "PBEsol against r²SCAN": {"on_each_member's_sign": {"agree": 2, "disagree": 0}, "on_each_pair's_order": {"agree": 0, "disagree": 0, "too_close_to_tell": 1}, "mean_difference": 0.0, "mean_absolute_difference_as_percent_of_the_mean_size": 0.0, "mean_absolute_difference_in_changes_between_members_as_percent_of_their_mean_size": null}}}, {"quantity": "shift from the substrate's own line, of a surface atom that the species has changed, in eV", "methods_and_checks": ["Plane-wave PAW DFT in VASP 6.6.1, as the difference of total energies with and without a core hole, corrected on a surface for the hole's periodic images. Each functional takes the same structure, which r²SCAN+rVV10 in our DFT code relaxed, mostly from a learned potential's proposal. Each element's binding energies are tied to one measured line, so the functionals' agreement on their size shows little, and it's their changes between members that test them. The runs have a frozen core, and on our test molecules r²SCAN's 2p shifts of Al, Si, P and S were on average 6 to 7% larger than all-electron PySCF's, by up to 0.6 eV, and some metals' were off by as large a share or more. A small shift whose initial- and final-state parts nearly cancel can be off by a larger one. A member with unlike atoms of an element gives the sort that its note names. Unless the quantity names an element, that atom can be of another element from one member to the next, as the one that binds comes first. Outside metals each face has its own zero, its vacuum level, so a change of binding energy between faces includes that of their potentials, and spectra wouldn't show it as it stands. Members can differ in their site and coverage, and their own records have the known errors."], "members": [{"member": "AlMe3", "note": "2p3/2 of surface Si bonded to 3 O, and to C of the species; its sort is unchecked against measurements", "r²SCAN": -0.87, "HSE06": -0.87, "PBEsol": -0.81}, {"member": "GaMe3", "note": "2p3/2 of surface Si bonded to 3 O, and to C of the species; its sort is unchecked against measurements", "r²SCAN": -0.87, "HSE06": -0.87, "PBEsol": -0.81}], "agreement": {"margin": 0.1, "all methods": {"on_each_member's_sign": {"agree": 2, "disagree": 0}, "on_each_pair's_order": {"agree": 0, "disagree": 0, "too_close_to_tell": 1}}, "HSE06 against r²SCAN": {"on_each_member's_sign": {"agree": 2, "disagree": 0}, "on_each_pair's_order": {"agree": 0, "disagree": 0, "too_close_to_tell": 1}, "mean_difference": 0.0, "mean_absolute_difference_as_percent_of_the_mean_size": 0.0, "mean_absolute_difference_in_changes_between_members_as_percent_of_their_mean_size": null}, "PBEsol against r²SCAN": {"on_each_member's_sign": {"agree": 2, "disagree": 0}, "on_each_pair's_order": {"agree": 0, "disagree": 0, "too_close_to_tell": 1}, "mean_difference": 0.06, "mean_absolute_difference_as_percent_of_the_mean_size": 6.9, "mean_absolute_difference_in_changes_between_members_as_percent_of_their_mean_size": null}}}]}